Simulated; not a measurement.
{"formula": "KEuCuH4", "space_group": "P2_1/m", "property": "refractive index and optical absorption", "method": {"name": "r²SCAN by independent particles, moved to HSE06's gap, without excitons, local fields, phonons or spin–orbit coupling", "program": "dft", "known_error": "We have no test on magnets, and in our tests on 54 other crystals with direct gaps over 1.2 eV, it missed the refractive index measured below the gap by 3% on average."}, "notes": ["The onsets share the error of HSE06's gap. In our tests on three rock-salt chalcogenides of divalent europium, HSE06's gap was 1 to 1.5 eV narrower than the measured one, and we have no test on its other compounds.", "Coordinates of k are in the reciprocal axes of the conventional cell.", "The remaining notes are on the crystal's structure and ground state.", "r²SCAN can make the volume of a compound of divalent Eu 5% too small.", "r²SCAN puts europium's filled 4f states too high, so the real gap may be much wider than r²SCAN's.", "r²SCAN can choose the wrong magnetic order, or give one to a crystal that really has none."], "caution": "Some of these results are doubtful; see the notes after them.", "structure": {"cell": {"a": 5.363, "b": 5.408, "c": 7.543, "beta": 96.5}, "sites": [["K", "2e", 0.2378, 0.25, 0.4], ["Eu", "2e", 0.7189, 0.25, 0.9812], ["Cu", "2e", 0.204, 0.25, 0.8069], ["H", "2e", 0.2044, 0.25, 0.0258], ["H", "2e", 0.9265, 0.25, 0.703], ["H", "4f", 0.3863, 0.0169, 0.7719]], "relaxed_in": "r²SCAN", "starting_structure": "a guess, made by putting other elements into another crystal's structure, and relaxing or resizing it with learned potentials"}, "values": {"refractive_index_at_long_wavelengths": 2.01, "electronic_permittivity": 4.03, "refractive_index_at_589_nm": 2.28, "refractive_index_at_589_nm_by_polarisation": {"nearly perpendicular to the ab plane": 2.05, "at 3° from a": 2.38, "along b": 2.39}, "birefringence_at_long_wavelengths": 0.15, "birefringence_at_589_nm": 0.339, "abbe_number": null, "onset_of_direct_absorption_at_1_per_μm_eV": 2.24, "onset_above_band_gap_eV": 0.02, "onset_of_direct_absorption_at_10_per_μm_eV": 2.43, "direct_absorption_at_589_nm_per_μm": 0, "efficiency_of_an_ideal_solar_cell_0.5_μm_thick_by_direct_absorption_percent": 17.3}, "ground_state": {"method": "r²SCAN", "program": "dft", "energy_above_hull_meV_per_atom": 0, "magnetic_order": "ferromagnetic", "kind_of_order_is_decided_in_this_method": false}, "notes_on_the_results": {"notes": ["Every transition is moved up by 1.66 eV, which makes the least direct gap 2.24 eV, as in HSE06. That is also its band gap, to within 0.02 eV.", "The transition across r²SCAN's least direct gap, at a point near k = (0.34, 0.36, −0.01), is weak: its Kane energy 2|p|²/m is 0.11 eV, as a mean over polarisations. That is summed over the 4 transitions within about 0.03 eV of the lowest. The first transition at that point whose mean Kane energy is 1 eV or more lies 2.62 eV higher.", "Some polarisation reaches 1 per μm at 2.24 eV, and at 2.33 eV all of them do, a spread of 0.09 eV. The first polarisation lies nearly perpendicular to the bc plane and the last along c, 87° apart.", "Up to 9 eV, the mean ε₂, smoothed by 0.1 eV, has peaks of 2.9 at 2.6 eV and 3.9 at 6.2 eV.", "The mean index rises by 0.2221 from 656 to 486 nm, for an Abbe number of 5.8, which doesn't count, since the crystal absorbs at or near those wavelengths.", "Sunlight (AM1.5G) offers 10.2 mA/cm² above the band gap of 2.23 eV, of which a film 500 nm thick on a mirror, with no reflection at its front, absorbs 9.8. With only the radiative loss of a perfect absorber with that gap, a film's efficiency would be 17.3%. That is as uncertain as the absorption near the edge.", "The shift exceeds the gap that it corrects, so the strength of the absorption near the edge is uncertain. Where that absorption is strong, the index is uncertain too, even at long wavelengths. In a magnet one shift for all transitions is crude, and those within an ion's own shell, which colour many such crystals, are missing. r²SCAN misplaces the f levels of Eu, so the transitions from or to them are unreliable.", "The remaining notes are on the crystal's structure and ground state.", "The magnetic order is undecided, since the lowest states are too close to rank with confidence.", "The gap depends on the order: in r²SCAN and on the same k-points, another state, with opposed spins and no net moment, has a gap that is 0.09 eV wider."]}, "run_times": {"this_property": ["HSE06 single point with band energies (14 atoms, 36 k-points, bands at 9 k-points, spin-polarised): 31 s on 16 vCPUs (AMD EPYC).", "r²SCAN single point with independent-particle optics (14 atoms, 200 k-points, 100-point k-mesh for the optics, 126 bands, k·p interpolation between the k-points, spin-polarised): 35 s on 16 vCPUs (Intel Xeon).", "r²SCAN single point with independent-particle optics (14 atoms, 200 k-points, 1 k-point for the optics, 43 empty bands, spin-polarised): 39 s on 16 vCPUs (Intel Xeon).", "Together these used 28 vCPU-minutes."]}}